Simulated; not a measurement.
{"formula": "CaAg2O4", "space_group": "I4_1/a", "property": "point defect", "of": {"defect": "interstitial O"}, "method": {"name": "DD-RSH-CAM supercell at one k-point, with the atoms held where r²SCAN left them after a search in PBEsol, and corrected for its size", "program": "VASP 6.6.1, with our DFT code for the band gap and the permittivities, and pydefect 0.10.1 for the correction"}, "notes": ["Charges from +2 to −2 were calculated, in a supercell of 70 atoms whose images lie 10.1 Å apart. There, at one mean-value k-point, away from Γ, VASP relaxed 20 defect structures with PBEsol, and then, with r²SCAN, the best at each charge that the defect held. A relaxation stops, often at its first step in the second functional, once it is predicted to gain under 4 meV more in the first or 8 meV in the second, and that gain is counted. One that runs out of steps may have up to 50 meV left. The size correction (after Kumagai and Oba) uses a static permittivity of 10.5 to 13.5 by axis.", "Each charge's spin was chosen at a k-point that splits degenerate levels, and in PBEsol unless another came close there, so a higher one may be the true one. Only its likeliest places were calculated, so a lower one may have been missed. Only the nearest neighbours are listed, so longer bonds may be left out.", "In our tests on nine oxides of Zn, Cd or main-group metals, DD-RSH-CAM's gap was always wider than the measured one, by 0.7 eV on average. So this gap may be too wide, and levels may lie nearer one edge or both than is given.", "The remaining notes are on the crystal's structure and ground state.", "In our tests on oxides and fluorides of Cu or Ag that is beyond divalent, the gap in r²SCAN was typically 45 to 65% narrower than HSE06's, which may itself be too wide."], "caution": "Some of these results are doubtful; see the notes after them.", "structure": {"origin_choice": 2, "cell": {"a": 5.939, "c": 10.056}, "sites": [["Ag", "8c", 0, 0, 0], ["Ca", "4b", 0, 0.25, 0.625], ["O", "16f", 0.1488, 0.0456, 0.8233]], "relaxed_in": "r²SCAN", "starting_structure": "a calculated one from the Materials Project"}, "values": {"host_band_gap_eV": 2.97, "stable_charges": [1, 0], "transition_levels": [{"charges": "+1/0", "above_valence_band_eV": 1.16, "below_conduction_band_eV": 1.81}]}, "ground_state": {"method": "r²SCAN", "program": "our DFT code", "energy_above_hull_meV_per_atom": 0, "magnetic_order": "none"}, "notes_on_the_results": {"notes": ["VASP then ran DD-RSH-CAM on two of the defect's structures and on the perfect cell, with the atoms held. Those are the states that were stable in r²SCAN or might become so, and the hybrid hasn't tested any other charge. The valence-band top is the perfect cell's highest level, moved by r²SCAN's step from its k-point to the true top, and the gap of 3.0 eV is DD-RSH-CAM's by our DFT code. DD-RSH-CAM's share of exact exchange falls from 100% at short range to 14% at long range, which is the inverse of the crystal's electronic permittivity, and is half way between at 0.3 Å.", "As the Fermi level rises through the gap, the defect's charge goes from +1 to 0. (+1/0) lies 1.16 eV above the valence-band top and 1.81 eV below the conduction-band bottom. No negative state was found to be stable in the gap.", "Counting from the valence-band top, the study from r²SCAN's energies, in HSE06's gap of 2.5 eV, has (+1/0) at 0.87 eV. That puts (+1/0) 1.61 eV below HSE06's conduction-band bottom.", "At a charge of 0, it has 1 O at 1.38 Å. At a charge of +1, with one unpaired electron and 55% of the atoms' spin on one O, it has 1 O at 1.36 Å.", "At a charge of +1, DD-RSH-CAM leaves a force of 2.7 eV/Å, net of any in the perfect cell, on an atom, so that state might gain up to some tenths of an eV by relaxing.", "The remaining notes are on the crystal's structure and ground state.", "Learned potentials relaxed some other structures of this formula and put them higher, and DFT didn't calculate them, so one may still be lower."], "on_the_method": {"known_error": "This sort of defect wasn't checked systematically, but donors' levels deeper than 0.1 eV were 0.4 eV from measured ones on average, and anion vacancies' 0.2 eV."}}, "run_times": {"this_property": ["Our DFT code, r²SCAN DFPT permittivity and Born charges with their ground state (14 atoms, 128 k-points, further k-points of its own for the field's response): 43 s on 4 vCPUs (Intel Xeon 6975P-C).", "Our DFT code, RPA@r²SCAN dielectric matrix at one q-point with its ground state (14 atoms, 4 k-points, 740 empty bands, 150 eV screening cutoff): 21 s on 16 vCPUs (Intel Xeon).", "Our DFT code, DD-RSH-CAM single point (14 atoms, 5×5×5 k-mesh): 37 s on 16 vCPUs (AMD EPYC).", "Our DFT code, DD-RSH-CAM's screened stand-in single point with band energies (14 atoms, 5×5×5 k-mesh, bands at 2 k-points): 4.1 min on 16 vCPUs (Intel Xeon).", "Our DFT code, r²SCAN single point (14 atoms, 4×4×4 k-mesh): 6 s on 4 vCPUs (Intel Xeon Platinum 8488C).", "Our DFT code, HSE06 single point with band energies (14 atoms, 5×5×5 k-mesh, bands at 2 k-points): 89 s on 16 vCPUs (Intel Xeon).", "Our DFT code, r²SCAN single point with band energies (14 atoms, 5×5×5 k-mesh, bands at 4 k-points): 15 s on 4 vCPUs (Intel Xeon).", "Our DFT code, r²SCAN DFPT Γ-point phonons, permittivity and Born charges with their ground state (14 atoms, 128 k-points, further k-points of its own for the field's response): 41 s on 16 vCPUs (AMD EPYC).", "pydefect, finite-size charge corrections, 16 runs: 2 to 3 s each on 4 vCPUs (AMD EPYC), summing to 40 s.", "Its runs, timed or not, include those on the perfect crystal, and the semilocal search for the defect's structures."]}}